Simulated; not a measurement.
{"formula": "FrF4", "space_group": "P2_1/c", "property": "relaxed structure and formation energy", "method": {"name": "r²SCAN", "program": "dft", "known_error": "On oxides and halides in our tests, it missed measured formation enthalpies by 0.07 eV per atom and volumes by 1% on average."}, "notes": ["The values with spin–orbit coupling rest on a further run, with no atom moved. All the others leave it out.", "The hull is built from a list of measured and predicted phases of these elements, in the same method. Most of those were relaxed by a learned potential and then loosely by DFT, which in a few left the potential's cell as it was.", "A label such as F1 counts that element's sites, in the structure's order.", "The formation energy is relative to bcc Fr (a calculated form, as the solid has never been made) and F₂ molecules.", "Nearly all the compounds of Fr from which the hull is built are copies of like elements' compounds, so a missing competing phase is likelier than usual.", "DFT overbinds the F₃⁻ ion. In our test of the free ion, F⁻ and F₂ bind by 1.03 eV in CCSD(T), but by 1.76 in r²SCAN and 1.24 in HSE06. So a crystal that holds it can seem more stable than it is, by about that difference for each ion. In our tests on three salts of Br₃⁻ and I₃⁻, which are measured from the solid halogens, r²SCAN and HSE06 differed by under 0.1 eV, against 0.6 to 0.7 for those of F₃⁻.", "Francium has no stable isotope, so this crystal is radioactive.", "The gap of a halide in r²SCAN is typically 25 to 35% too narrow, by our tests.", "With spin–orbit coupling a gap in r²SCAN is usually too narrow, so it needn't be nearer the real one than the gap without."], "values": {"formation_energy_eV_per_atom": -1.221, "energy_above_hull_meV_per_atom": 9, "band_gap_eV": 2.6, "gap_is_direct": false, "least_direct_gap_eV": 2.62, "density_g_per_cm3": 4.61, "volume_Å3_per_atom": 21.55, "magnetic_order": "none", "formation_energy_with_spin_orbit_eV_per_atom": -1.221, "band_gap_with_spin_orbit_eV": 2.49, "least_direct_gap_with_spin_orbit_eV": 2.52, "dimensions_of_bonding": 3, "is_polar": false, "nearest_neighbours_Å": {"F–F": 1.48, "Fr–F": 2.99}, "neighbours": {"Fr": "10 F at 2.99 to 3.48 Å [3 more F at 3.73 to 3.80 Å]", "F1": "1 F at 1.70 Å and 3 Fr (1 at 2.99, 1 at 3.05 and 1 at 3.14 Å)", "F2": "2 F at 1.70 and 1.73 Å (179° apart) and 2 Fr at 3.20 and 3.22 Å", "F3": "1 F at 1.73 Å and 3 Fr (1 at 3.23 and 2 at 3.24 Å)", "F4": "1 F at 1.48 Å and 2 Fr at 3.19 and 3.48 Å"}, "lowest_mixture_of_other_formulas": [{"formula": "FrF3", "space_group": "P2_12_12_1", "share_of_atoms": 0.8, "formation_energy_eV_per_atom": -1.526, "structure_is_by_analogy": true}, {"formula": "F2", "space_group": "C2/c", "share_of_atoms": 0.2, "formation_energy_eV_per_atom": -0.048, "structure_is_from": "the Materials Project"}], "energy_above_that_mixture_meV_per_atom": 9}, "structure": {"cell": {"a": 8.201, "b": 6.027, "c": 9.396, "beta": 111.86}, "sites": [["Fr", "4e", 0.2412, 0.1571, 0.2134], ["F", "4e", -0.0062, 0.2528, 0.8733], ["F", "4e", 0.1815, 0.6582, 0.087], ["F", "4e", 0.361, 0.5645, 0.0507], ["F", "4e", 0.4595, 0.6072, 0.5064]], "relaxed_in": "r²SCAN", "before_relaxation": {"source": "a guess, made by putting other elements into another crystal's structure, with its cell estimated from like compounds, by learned potentials and a fit to DFT's volumes", "space_group": "P2_1/c", "cell": {"a": 7.844, "b": 6.311, "c": 9.374, "beta": 112.24}, "sites": [["Fr", "4e", 0.242, 0.15, 0.2047], ["F", "4e", 0.0053, 0.2287, 0.868], ["F", "4e", 0.1766, 0.6601, 0.092], ["F", "4e", 0.3594, 0.5525, 0.0541], ["F", "4e", 0.4604, 0.6057, 0.5062]]}}, "notes_on_the_results": {"notes": ["DFT reaches this structure both by itself and after a learned potential has taken the relaxation's first steps. No distortion of lower symmetry was looked for, except any that an order of spins or orbitals brings, so the crystal may be unstable against one.", "An estimate puts this formula's other structure higher. It rests on a stored DFT result in the DFT code's r²SCAN.", "The relaxed crystal is itself among the listed phases, one built by analogy with a form of CsF₄.", "No moments survive from a start with parallel spins.", "The band gap is indirect, from a point near k = (0.5, 0.17, 0) to a point near k = (0.49, 0.42, 0.01). At their nearest, the two edges' k-points lie 0.26 Å⁻¹ apart. The least direct gap lies at a point near k = (0.49, 0.36, 0.01). Here k is in the reciprocal axes of the conventional cell."]}, "run_times": {"relaxation_and_ground_state": ["The learned potential PET-MAD, first guess at the structure, which DFT may not use (20 atoms): 10 s on 4 vCPUs (AMD EPYC).", "r²SCAN single point, 3 runs (20 atoms): from 14 s (18 k-points) to 2.6 min (24 k-points, spin-polarised) on 4 vCPUs (Intel Xeon), summing to 5.0 min.", "r²SCAN single point (20 atoms, 100 k-points): 28 s on 16 vCPUs (Intel Xeon).", "r²SCAN relaxation, 2 runs (20 atoms): 56 s (18 k-points, 7 steps) and 69 s (24 k-points, 11 steps) on 16 vCPUs (Intel Xeon).", "r²SCAN single point with band energies, 2 runs (20 atoms, 24 k-points): 10 s (bands at 72 k-points) and 31 s (bands at 45 k-points) on 16 vCPUs.", "r²SCAN single point with band energies (20 atoms, 24 k-points, bands at 15 k-points): 31 s on 4 vCPUs (Intel Xeon).", "r²SCAN+SOC single point with band energies, 2 runs (20 atoms, 18 k-points): 2.2 min (bands at 15 k-points) and 24 min (with a search for the band edges over many further k-points) on 16 vCPUs (Intel Xeon).", "Together these used 8.3 vCPU-hours."]}}